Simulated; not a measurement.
{"material": "amorphous SiO₂/largely crystalline HfO₂ with an oxide layer of 75% Yb and 25% Ti", "family": "dipole layers between amorphous silica and largely crystalline hafnia", "design": {"dopant": "Ti", "codopant": "Yb", "share": 75}, "added_cations_1e14_per_cm2": {"Ti": 1.81, "Yb": 5.44}, "method": "Learned potentials made this structure. NEP89 quenched the two films, and PET-MAD relaxed them, and then, with every mass set to 25 u, melted the middle of the stack at 5000 K, held it at 3200 K for 4.5 ps, cooled it to 1400 K in 9 ps and then to 100 K, and relaxed it. r²SCAN in VASP at 420 eV (PAW, Γ point, dipole correction) then relaxed it for up to 12 steps, towards 0.12 eV/Å. Atoms tagged 0 stayed where the potentials put them, and those tagged 2 moved as one body. A threshold shift is the vacuum step of a blank, which is the same stack with a layer of HfO₂, less this stack's. The learned potential is poor for open 4f shells, so it melted Lu in place of Yb, and only the DFT relaxation tells the two apart. There Yb is trivalent, with its 4f electrons held in the core, so their levels are left out of the gap. Our DFT code has no PAW file of Eu, Gd or Yb with 4f in the core, so VASP calculated these cells. The undoped ones are our DFT code's.", "check_against_measurements": "This method missed its check: for six elements, differences between mean shifts were 0.32 V off, where 0.25 was allowed and predicting no change gives 0.44. That supports a large change's direction, and not its size. The other quantities are unchecked. Measured with Ti alone, in other stacks: about +0.25 V for 1 nm of its oxide (Maeng et al., Applied Physics Letters 96, 082905, 2010). No measured shift was compared for Yb.", "limits": "There is no silicon channel, gate metal or fixed charge, and the layer was put at the interface by hand. The potentials have no explicit long-range electrostatics. PET-MAD's energies favour large dipoles more than r²SCAN's do, so it probably exaggerates differences between layers. The slab's free faces can set its gap. The melt's height is fixed by an assumed volume for each oxide, which the added thickness mostly repeats.", "note": "This is one small glass. Its step scatters from glass to glass by 0.6 to 1.2 V, depending on the layer, so only the mean of many is a prediction. A state's shares are of its weight inside VASP's PAW spheres, and another division would give other shares.", "zero_of_the_shifts": "The blank only adds HfO₂ to HfO₂, which should shift nothing, yet its vacuum step lies 0.26 ± 0.05 V from that of the stack with no layer, for an unknown cause. So the zero of these shifts is unsure by about that much, and those from the blank were mostly more negative than the measured ones. This layer's mean shift is negative from the blank and positive from the stack with no layer, so the calculation doesn't show which way it moves a threshold.", "threshold_shift_of_all_cells_V": {"mean": -0.137, "standard_error": 0.068, "cells": 126, "mean_from_the_stack_with_no_layer": 0.123}, "r2SCAN": {"vacuum_step_hafnia_less_silica_eV": -2.376, "slab_gap_eV": 2.128, "highest_filled_state_shares": {"Si": 0.0, "O": 0.85, "Hf": 0.0, "Yb": 0.14, "Ti": 0.0}, "lowest_empty_state_shares": {"Si": 0.0, "O": 0.08, "Hf": 0.05, "Yb": 0.01, "Ti": 0.87}, "threshold_shift_V": 1.216, "largest_force_left_eV_per_angstrom": 0.171, "dopants": {"Ti": {"effective_coordination_number": 5.4, "oxygen_bond_angstrom": 1.948, "share_of_its_oxygens_on_Si": 0.08, "share_of_its_oxygens_on_Hf": 0.75}, "Yb": {"effective_coordination_number": 4.84, "oxygen_bond_angstrom": 2.187, "share_of_its_oxygens_on_Si": 0.61, "share_of_its_oxygens_on_Hf": 0.48}}, "Si_O_Si_bridges": 40, "oxygens_on_one_Si": 16, "O_O_bonds": 0}, "structure_from_the_learned_potentials": {"cell_angstrom": [10.5, 10.5, 29.0], "elements": "Si Si O O Si O Si O Si Si O O O O O O Si O O Si O O Si O O O O O Si O O O O Si O O Si Si O O Si O Si Si O O Si Si O O O O O O Si O O O O O O O Si O O Si O Si Si O O Si O O O O O O Hf O Hf O O O Hf O O O O O O O Hf O O Hf O O O Hf O Hf Hf Hf Hf O Hf O Hf Hf O Hf O O O O O Hf O O Hf Hf O O Hf Hf O O O O O O O O O Hf Hf O O O Hf O Hf Hf O O Yb Ti O Ti O Yb Yb O O O O O O Yb Yb Yb O O O", "tags": "010100001110000111011110010011111110011000011100010101100011100111101110222111122111211111221222111121221221211221212112212121111211122211211112111111111111111111111", "positions_angstrom": [[4.026, 0.804, 5.992], [8.849, 4.664, 10.433], [7.85, 9.579, 5.145], [8.11, 5.964, 9.79], [6.425, 9.243, 5.903], [7.815, 1.216, 8.359], [9.622, 6.257, 5.821], [5.628, 2.714, 8.639], [4.912, 8.327, 9.963], [2.8, 2.538, 10.674], [3.809, 4.824, 14.681], [0.784, 2.546, 5.301], [5.471, 4.987, 5.352], [0.204, 5.222, 5.12], [9.85, 6.064, 7.439], [6.279, 7.679, 9.424], [7.034, 2.182, 9.402], [1.838, 9.513, 8.97], [6.724, 6.075, 7.413], [6.716, 6.208, 9.021], [10.323, 4.621, 9.666], [3.438, 3.828, 9.931], [2.466, 5.663, 14.377], [9.876, 7.841, 5.474], [8.093, 5.905, 5.311], [4.926, 9.915, 9.969], [2.8, 4.302, 5.24], [1.184, 4.244, 7.313], [7.726, 9.732, 13.983], [3.289, 0.19, 16.017], [1.422, 6.596, 8.642], [2.092, 1.666, 9.475], [6.561, 5.458, 14.337], [4.69, 4.034, 8.936], [5.611, 5.168, 9.604], [3.598, 0.368, 7.525], [8.024, 10.09, 8.269], [2.092, 7.916, 9.346], [4.764, 7.944, 11.548], [4.524, 2.376, 5.835], [1.084, 0.961, 5.604], [5.212, 10.276, 5.519], [9.383, 9.387, 5.715], [8.095, 0.05, 11.127], [8.891, 4.743, 12.054], [1.376, 4.507, 13.85], [1.238, 4.073, 5.701], [2.177, 0.593, 8.314], [4.113, 4.438, 7.492], [7.001, 1.253, 10.787], [6.049, 7.687, 5.505], [3.68, 7.669, 9.131], [2.629, 0.649, 5.123], [8.22, 9.616, 9.8], [1.295, 2.987, 13.244], [6.734, 9.429, 7.505], [9.28, 9.691, 7.32], [1.032, 0.646, 7.191], [7.984, 3.412, 9.83], [1.556, 3.001, 11.656], [1.648, 7.645, 10.91], [10.432, 10.447, 5.022], [4.257, 4.004, 5.935], [10.353, 2.322, 13.665], [4.941, 9.447, 13.831], [2.021, 7.987, 12.432], [0.691, 8.217, 13.382], [0.467, 5.274, 8.333], [2.232, 1.254, 15.335], [7.346, 9.73, 12.378], [2.516, 9.556, 12.396], [6.55, 6.152, 5.818], [5.418, 9.864, 23.166], [7.884, 8.445, 21.823], [2.869, 9.988, 23.279], [1.529, 1.33, 17.872], [6.549, 3.263, 19.257], [0.12, 1.265, 21.229], [2.384, 3.342, 17.852], [10.392, 10.015, 23.322], [9.72, 1.441, 22.969], [7.115, 8.424, 14.68], [0.088, 8.315, 21.233], [2.334, 2.715, 15.987], [9.487, 4.778, 22.836], [3.76, 8.355, 17.518], [6.634, 1.147, 17.623], [1.314, 6.811, 19.456], [9.224, 10.162, 19.372], [0.074, 4.964, 21.139], [2.98, 6.645, 23.207], [7.908, 4.593, 21.652], [5.408, 1.541, 19.264], [0.484, 3.104, 23.116], [8.353, 6.471, 23.297], [6.64, 10.049, 21.596], [4.747, 7.131, 15.355], [6.621, 8.771, 17.531], [5.318, 5.005, 21.146], [2.489, 6.632, 17.762], [5.448, 1.389, 21.36], [5.268, 8.13, 19.041], [4.123, 8.327, 22.717], [1.813, 3.1, 21.59], [9.315, 1.329, 15.191], [2.636, 8.354, 21.303], [1.525, 10.051, 21.673], [8.473, 4.895, 17.754], [4.175, 1.141, 22.97], [10.447, 1.349, 19.111], [3.996, 6.579, 19.268], [9.545, 8.12, 22.874], [0.293, 6.531, 23.178], [5.248, 8.533, 21.028], [2.714, 4.892, 21.362], [9.233, 2.933, 19.031], [5.701, 1.831, 23.978], [5.285, 4.924, 18.913], [1.194, 8.446, 17.398], [8.571, 3.051, 23.678], [6.849, 6.419, 21.779], [10.097, 4.822, 19.096], [7.959, 0.961, 22.248], [1.201, 3.119, 19.611], [4.243, 5.028, 22.871], [7.993, 6.842, 17.371], [2.842, 6.757, 13.178], [6.641, 6.714, 19.7], [3.659, 4.96, 17.431], [3.4, 3.105, 23.04], [1.304, 9.98, 19.581], [9.256, 6.762, 19.063], [8.563, 3.173, 15.535], [5.472, 6.857, 23.154], [2.653, 1.236, 21.448], [1.607, 6.555, 21.609], [7.691, 3.025, 17.457], [6.683, 10.226, 19.612], [5.932, 4.384, 23.658], [4.003, 2.984, 19.037], [2.557, 10.044, 17.895], [9.079, 6.503, 15.624], [10.405, 8.41, 19.038], [6.761, 2.898, 22.738], [9.558, 0.415, 11.643], [9.369, 9.78, 14.282], [8.585, 4.865, 14.155], [5.292, 5.313, 15.693], [1.054, 4.903, 17.733], [7.843, 10.178, 18.049], [1.818, 6.526, 15.623], [0.028, 8.066, 15.446], [5.538, 7.408, 13.393], [3.881, 1.757, 11.503], [6.027, 6.233, 17.389], [0.799, 0.42, 15.317], [7.44, 0.657, 14.734], [5.999, 3.855, 16.736], [2.279, 1.694, 13.734], [0.599, 10.459, 12.94], [4.523, 10.353, 11.952], [5.11, 9.159, 15.825], [9.138, 1.079, 17.231], [4.166, 10.433, 18.941], [9.106, 8.692, 17.326]]}, "structure_after_r2SCAN": {"cell_angstrom": [10.5, 10.5, 29.0], "elements": "Si Si O O Si O Si O Si Si O O O O O O Si O O Si O O Si O O O O O Si O O O O Si O O Si Si O O Si O Si Si O O Si Si O O O O O O Si O O O O O O O Si O O Si O Si Si O O Si O O O O O O Hf O Hf O O O Hf O O O O O O O Hf O O Hf O O O Hf O Hf Hf Hf Hf O Hf O Hf Hf O Hf O O O O O Hf O O Hf Hf O O Hf Hf O O O O O O O O O Hf Hf O O O Hf O Hf Hf O O Yb Ti O Ti O Yb Yb O O O O O O Yb Yb Yb O O O", "tags": "010100001110000111011110010011111110011000011100010101100011100111101110222111122111211111221222111121221221211221212112212121111211122211211112111111111111111111111", "positions_angstrom": [[4.026, 0.804, 5.992], [8.836, 4.689, 10.393], [7.85, 9.579, 5.145], [8.105, 5.992, 9.757], [6.425, 9.243, 5.903], [7.815, 1.216, 8.359], [9.622, 6.257, 5.821], [5.628, 2.714, 8.639], [4.906, 8.434, 9.869], [2.748, 2.661, 10.596], [3.851, 5.187, 14.544], [0.784, 2.546, 5.301], [5.471, 4.987, 5.352], [0.204, 5.222, 5.12], [9.85, 6.064, 7.439], [6.262, 7.708, 9.412], [7.024, 2.186, 9.392], [1.828, 9.534, 8.938], [6.724, 6.075, 7.413], [6.705, 6.237, 9.006], [10.304, 4.61, 9.648], [3.397, 3.924, 9.851], [2.495, 6.011, 14.248], [9.876, 7.841, 5.474], [8.093, 5.905, 5.311], [4.933, 10.022, 9.778], [2.8, 4.302, 5.24], [1.184, 4.244, 7.313], [7.811, 9.978, 13.992], [3.306, 0.605, 15.868], [1.418, 6.592, 8.665], [2.078, 1.681, 9.473], [6.625, 5.877, 14.333], [4.704, 4.056, 8.92], [5.628, 5.175, 9.605], [3.598, 0.368, 7.525], [8.024, 10.09, 8.269], [2.076, 7.943, 9.304], [4.791, 8.189, 11.488], [4.524, 2.376, 5.835], [1.084, 0.961, 5.604], [5.212, 10.276, 5.519], [9.383, 9.387, 5.715], [8.136, 0.097, 11.105], [8.883, 4.854, 12.008], [1.411, 4.864, 13.686], [1.238, 4.073, 5.701], [2.177, 0.593, 8.314], [4.113, 4.438, 7.492], [6.952, 1.236, 10.792], [6.049, 7.687, 5.505], [3.67, 7.7, 9.117], [2.629, 0.649, 5.123], [8.247, 9.63, 9.809], [1.272, 3.338, 13.106], [6.734, 9.429, 7.505], [9.28, 9.691, 7.32], [1.032, 0.646, 7.191], [7.968, 3.406, 9.865], [1.49, 3.196, 11.524], [1.62, 7.782, 10.874], [10.432, 10.447, 5.022], [4.257, 4.004, 5.935], [10.334, 2.705, 13.585], [5.062, 9.788, 13.689], [2.065, 8.301, 12.313], [0.767, 8.616, 13.284], [0.467, 5.274, 8.333], [2.247, 1.685, 15.223], [7.478, 9.744, 12.39], [2.575, 9.856, 12.2], [6.55, 6.152, 5.818], [5.351, 10.331, 22.969], [7.817, 8.912, 21.627], [2.801, 10.455, 23.082], [1.546, 1.786, 17.71], [6.58, 3.705, 19.161], [0.058, 1.739, 21.039], [2.401, 3.802, 17.701], [10.324, 10.483, 23.125], [9.653, 1.908, 22.772], [7.169, 8.744, 14.813], [0.02, 8.765, 21.037], [2.416, 3.15, 15.859], [9.42, 5.246, 22.64], [3.751, 8.794, 17.384], [6.661, 1.647, 17.438], [1.238, 7.236, 19.276], [9.238, 10.617, 19.192], [-0.002, 5.441, 20.934], [2.912, 7.112, 23.01], [7.841, 5.06, 21.456], [5.423, 2.019, 19.075], [0.416, 3.571, 22.919], [8.286, 6.938, 23.1], [6.572, 10.516, 21.399], [4.736, 7.549, 15.215], [6.613, 9.251, 17.424], [5.263, 5.436, 20.979], [2.483, 7.068, 17.609], [5.38, 1.856, 21.164], [5.261, 8.496, 18.86], [4.056, 8.795, 22.521], [1.746, 3.567, 21.393], [9.33, 1.689, 15.068], [2.568, 8.822, 21.106], [1.457, 10.518, 21.476], [8.47, 5.4, 17.506], [4.108, 1.608, 22.773], [10.448, 1.828, 18.913], [3.961, 6.985, 19.098], [9.478, 8.587, 22.677], [0.226, 6.998, 22.981], [5.182, 9.024, 20.814], [2.646, 5.36, 21.166], [9.268, 3.45, 18.819], [5.633, 2.299, 23.781], [5.306, 5.339, 18.73], [1.211, 8.872, 17.247], [8.503, 3.518, 23.481], [6.782, 6.887, 21.583], [10.075, 5.364, 18.877], [7.891, 1.428, 22.052], [1.204, 3.561, 19.429], [4.175, 5.496, 22.675], [7.992, 7.353, 17.006], [2.89, 7.107, 13.088], [6.584, 7.135, 19.578], [3.659, 5.424, 17.242], [3.332, 3.572, 22.844], [1.279, 10.441, 19.396], [9.196, 7.263, 18.776], [8.504, 3.517, 15.411], [5.404, 7.324, 22.957], [2.586, 1.704, 21.252], [1.539, 7.022, 21.412], [7.725, 3.513, 17.335], [6.71, 10.79, 19.451], [5.864, 4.851, 23.461], [4.025, 3.471, 18.852], [2.558, 10.494, 17.743], [9.19, 6.91, 15.401], [10.371, 8.872, 18.838], [6.693, 3.365, 22.542], [9.568, 0.61, 11.583], [9.447, 10.112, 14.235], [8.63, 5.194, 14.061], [5.257, 5.758, 15.619], [1.063, 5.348, 17.566], [7.844, 10.662, 17.884], [1.851, 6.891, 15.488], [0.127, 8.462, 15.312], [5.634, 7.757, 13.302], [3.855, 1.953, 11.463], [6.018, 6.763, 17.271], [0.816, 0.848, 15.227], [7.477, 0.948, 14.623], [5.983, 4.366, 16.777], [2.272, 2.078, 13.623], [0.686, 10.798, 12.82], [4.642, 10.595, 11.745], [5.103, 9.591, 15.697], [9.185, 1.538, 17.099], [4.164, 10.952, 18.724], [9.113, 9.165, 17.102]]}, "run_times": ["melt and quench of 2 cells with the learned potential PET-MAD, 64 runs (165 atoms): 2,220 to 6,643 s each on 4 vCPUs (AMD EPYC, Intel Xeon).", "r²SCAN relaxation in VASP, 127 runs (165 atoms): 1,233 to 15,288 s each on 16 vCPUs (AMD EPYC, Intel Xeon).", "HSE06 single point in VASP, 4 runs (165 atoms): 1,239 to 1,842 s each on 16 vCPUs (AMD EPYC, Intel Xeon)."]}